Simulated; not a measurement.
{"formula": "SrRuGe", "space_group": "P4/nmm", "property": "band gap", "method": {"name": "HSE06, without phonons or spin–orbit coupling", "program": "dft", "known_error": "In our tests HSE06 closed several narrow gaps, of up to 0.3 eV, and an optical one of 0.75 eV. A zero can also be false where the real crystal has a lower symmetry."}, "structure": {"origin_choice": 2, "cell": {"a": 4.372, "c": 7.138}, "sites": [["Sr", "2c", 0.25, 0.25, 0.3132], ["Ru", "2a", 0.75, 0.25, 0], ["Ge", "2c", 0.25, 0.25, 0.8344]], "relaxed_in": "r²SCAN+rVV10", "starting_structure": "a calculated one from the Open Quantum Materials Database"}, "values": {"band_gap_eV": 0.0}, "ground_state": {"method": "r²SCAN+rVV10", "program": "dft", "energy_above_hull_meV_per_atom": 2, "band_gap_eV": 0.0, "magnetic_order": "none"}, "notes_on_the_results": {"notes": ["The valence and conduction bands overlap, by at least 0.23 eV."]}, "run_times": {"this_property": ["HSE06 single point with band energies (6 atoms, 108 k-points, bands at 7 k-points): 17 s on 16 vCPUs (AMD EPYC)."]}}